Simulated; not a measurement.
{"title": "Co-reactant's ligand exchange, on β-Si₃N₄(0001) with 6.0 NH₂ and 6.0 NH per nm²: first GaEt₃ binds at N–H and loses Et as C₂H₆; and in this step NH₃ replaces the grafted group's Et with NH₂, releasing C₂H₆, helped by one NH₃ from the gas, which passes the proton on", "sort": "co-reactant's ligand exchange", "process": "Steps of this sort occur in a co-reactant's half-cycle of atomic layer deposition. These molecules and this surface are one of many combinations that were calculated for comparison, and need not be a working process.", "equation": "N–GaEt₂* + NH₃ + NH₃ → N–GaEt(NH₂)* + C₂H₆ + NH₃", "notation": "A star marks what is bound to the surface. The atoms before a grafted atom count the surface's hydrogens that its ligands have taken, and it may be bonded to more. Et is ethyl. Energies from the gas include the helping molecule's own adsorption.", "surface": "β-Si₃N₄(0001) with 6.0 NH₂ and 6.0 NH per nm², carrying the product of N–H* + GaEt₃ → N–GaEt₂* + C₂H₆. Its Ga atom is bonded to one N and one NH₂ of the face's own", "molecules": ["GaEt₃, triethylgallium (TEGa)", "NH₃, ammonia", "C₂H₆, ethane"], "series": [{"series": "on several surfaces: first GaEt₃ binds at X–H and loses Et as C₂H₆; and in this step NH₃ replaces the grafted group's Et with NH₂, releasing C₂H₆, helped by one NH₃ from the gas, which passes the proton on", "what_changes": "the surface", "here": "β-Si₃N₄(0001) with 6.0 NH₂ and 6.0 NH per nm²"}, {"series": "on β-Si₃N₄(0001) with 6.0 NH₂ and 6.0 NH per nm²: first MEt₃ binds at N–H and loses Et as C₂H₆; and in this step NH₃ replaces the grafted group's Et with NH₂, releasing C₂H₆, helped by one NH₃ from the gas, which passes the proton on", "what_changes": "the central atom M", "here": "Ga"}, {"series": "on β-Si₃N₄(0001) with 6.0 NH₂ and 6.0 NH per nm²: first GaL₃ binds at N–H and loses L as HL; and in this step NH₃ replaces the grafted group's L with NH₂, releasing HL, helped by one NH₃ from the gas, which passes the proton on", "what_changes": "the ligand L", "here": "Et"}, {"series": "on β-Si₃N₄(0001) with 6.0 NH₂ and 6.0 NH per nm²: first GaEt₃ binds at N–H and loses Et as C₂H₆; and in this step NH₃ replaces the grafted group's Et with NH₂, releasing C₂H₆, with or without a helper, whose own adsorption counts in energies from the gas", "what_changes": "the helping molecule", "here": "one NH₃ from the gas, which passes the proton on"}], "method": {"slab": "The slab was cut from the bulk crystal, with five atomic planes. Its lowest layers are held at the bulk's places, and their cut bonds are capped with H. Its top was annealed with the learned potential PET-MAD-S 1.6, and r²SCAN+rVV10 then chose among several forms. The cell has r²SCAN+rVV10's own lattice constants. The crystal's own narrow channels run straight through the slab, to its held back. For this record DFT relaxed all but the 60 held atoms of the slab's 173 (GaSi₄₅C₄H₅₄N₆₉), in a periodic cell of 13.16 by 13.16 Å at 120° (1.50 nm²) that is 27.5 Å high. Any DFT that went into making the slab beforehand, as for its lattice constants, was done in our DFT code, another plane-wave PAW code.", "dft": "Plane-wave PAW DFT in VASP 6.6.1, with a cutoff of 500 eV, the Γ point alone, Gaussian smearing of 0.01 eV and a dipole correction. Each gas is one molecule in a box, at the same cutoff. The PAW datasets are VASP's C_GW_new, Ga_d, H_GW, N_GW_new and Si, whose projectors are applied in real space on slabs. Structures were converged on r²SCAN+rVV10's own forces, to 0.03 eV/Å unless a doubt says otherwise, by our optimiser, in which a learned potential only chooses the next point. Each energy is then a single point from a fresh start, with its total moment held at a whole number. Where a closed shell on a slab had orbitals that polarise easily, or a narrow gap, a start with opposed moments was tried too, and a triplet if that won, if the gap was narrow or, in r²SCAN+rVV10, if one atom had filled and empty levels close together. A molecule with a small gap was tried at other total moments. Other methods began from r²SCAN+rVV10's moments, and on a slab kept an open shell's total. The lowest state is given, and that search can miss a lower one. The values in HSE06-D3(BJ), rev-vdW-DF2 and RPBE are such single points on r²SCAN+rVV10's structures, and not those methods' own minima or saddles. RPBE has no dispersion term, so can put a state that dispersion binds, as it does a large adsorbed molecule, far too high. Short launches in RPBE start each run, seed its spins, and print the charges of r²SCAN+rVV10's orbitals, which they then hold still. Their energies and forces, of which VASP can warn, aren't used.", "search": "Paths were searched with the potential PET-MAD (PET-MAD-S 1.6, learned from r²SCAN without spin), with D3(BJ) added. From 2 choices of reacting atoms it relaxed 281 poses with the bonds half made, tried to climb from 37 of them to saddles, and drove the bonds from 52 other starts, and found 15 paths, repeats included. A second learned potential made 162 further searches for saddles and relaxed 200 poses of the adsorbed gas. The path that is given began as the second potential's proposal. 6 of the lowest paths were then tried in DFT. The record gives one that runs downhill from the gas if there is one, and otherwise the lowest, preferring those without side reactions. Each saddle has a negative curvature in DFT, and was followed down on both sides. A lower path, or another reaction altogether, may exist. Any barrier between the gas and the path's start wasn't searched for in DFT.", "clusters": "A value “on a cluster” is the slab's in HSE06-D3(BJ), plus the named method's less HSE06-D3(BJ)'s on C3H24GaN5Si3, which is cut from each structure around the reacting atoms, with H on its 9 cut bonds. A gas is its own cluster. Those runs are PySCF's, all-electron and scalar-relativistic (X2C), with density fitting and no counterpoise correction. The functionals are in x2c-TZVPPall with added diffuse functions, and the VV10 and rVV10 terms are evaluated on densities that were converged without them. Whatever the cluster leaves out, such as most of a molecule's binding by dispersion, stays the hybrid's. As a test of the cut, the change from r²SCAN+rVV10 to HSE06-D3(BJ) in the barrier differs by 0.05 eV between cluster and slab, or 3% of that value. In six other cases, ωB97M-V's values on a cluster lay a mean 0.07 eV (6%) from its values on the whole slab in our DFT code, mostly binding more, and 0.19 eV (25%) for one adsorption.", "zero_point_terms": "They are harmonic, from the vibrations of 17 atoms at and around the reacting bonds, with all the others held. Each is for r²SCAN+rVV10's own states, and needn't suit a method whose value is between others. None is given for a value whose free molecule isn't wholly among those atoms. DFT's are from central differences of 0.03 Å, which soften the turning of an X–H, so that a free H₂'s or HF's reads up to about 200i cm⁻¹. "}, "known_errors": ["This sort of step missed our check against measurements. Against 4 measured apparent activation energies, of silanes with silica's OH and of water with Al–CH₃, with zero-point terms added, r²SCAN+rVV10 was off by 0.27 eV on average (31% of their mean size), and too low in 2. On the same structures the error was 0.26 eV (30%) in HSE06-D3(BJ), 0.28 eV (33%) in rev-vdW-DF2, 0.48 eV (56%) in RPBE. Of 5 differences over 0.3 eV between those cases, r²SCAN+rVV10 had the right sign in 3, and was off by 0.45 eV (55%) on average. One reference was measured in supercritical CO₂, and one is our slope through two measured rates. No barrier of a metal precursor, or on a nitride, was checked. As a rough test of energies, one molecule's ligand exchanges in r²SCAN+rVV10 released this share of a whole cycle's measured heat, which includes the film's condensation: 72% for Al₂O₃. These checks, and any counts of repeated searches, are from calculations in our DFT code, another code. On our DFT code's structures for 81 cases, VASP's barriers and energies differed from that code's by a mean 0.016 eV in r²SCAN+rVV10 (1.4% of their mean size), by 0.009 eV or less in HSE06-D3(BJ) and RPBE (under 1%), and by 0.031 eV in rev-vdW-DF2 (3%). In the 38 quickest of 64 cases that were repeated whole, r²SCAN+rVV10's values differed by a median 0.013 eV (1%). But three of those searches ended with another path or site, and had values up to fourfold, or 1.5 eV, apart.", "In 97 random steps of this kind, searched with one potential, a second search with twice the tries found a path more than 0.1 eV lower, or one with no barrier, in 16, where barriers averaged 0.9 eV. Three slower ones hadn't ended, and neither search can find a mechanism that wasn't among its routes.", "In our DFT code, a finer k-mesh moved barriers and reaction energies by under 0.01 eV on average (under 1%), and by 0.17 eV at most.", "Energies are electronic ones, extrapolated to no smearing, with no zero-point, thermal or entropy terms and no spin–orbit coupling. They hold for this slab and coverage, and the slab's size wasn't varied for this case."], "doubts": ["Some of these results are doubtful; see the notes after them."], "reacting_bonds": {"site_and_mechanism": "at the grafted Ga, with NH₃ passing the proton on", "bonds_to_form": ["H175–N178", "H179–C161", "Ga159–N174"], "bonds_to_break": ["N178–H179", "N174–H175", "Ga159–C161"]}, "outcome": "One saddle was found on the path.", "values": [{"quantity": "barrier", "definition": "The energy of the saddle less that of the adsorbed complex. The path itself starts 0.10 eV above the latter, and no barrier between those two was calculated.", "eV": {"r²SCAN+rVV10": 1.74, "HSE06-D3(BJ)": 1.81, "rev-vdW-DF2": 1.58, "RPBE": 1.22, "ωB97M-V on a cluster": 1.99}, "agreement": "The slab's 3 methods with dispersion span 0.23 eV, or 13% of r²SCAN+rVV10's value.", "zero_point_term_to_add_eV": {"r²SCAN+rVV10": -0.1}}, {"quantity": "saddle's energy from the gas", "definition": "The energy of the saddle less that of the reactants apart. It's negative where the saddle lies below the gas's level.", "eV": {"r²SCAN+rVV10": 0.91, "HSE06-D3(BJ)": 1.0, "rev-vdW-DF2": 0.81, "RPBE": 1.12, "ωB97M-V on a cluster": 1.22}, "agreement": "The slab's 3 methods with dispersion agree on the sign, and span 0.19 eV, or 21% of r²SCAN+rVV10's value. RPBE, without dispersion, has the same sign as r²SCAN+rVV10.", "zero_point_term_to_add_eV": {"r²SCAN+rVV10": 0.03}}, {"quantity": "reverse barrier", "definition": "The energy of the saddle less that of the path's end.", "eV": {"r²SCAN+rVV10": 1.74, "HSE06-D3(BJ)": 1.85, "rev-vdW-DF2": 1.72, "RPBE": 1.96, "ωB97M-V on a cluster": 1.96}, "agreement": "The slab's 3 methods with dispersion span 0.13 eV, or 7% of r²SCAN+rVV10's value.", "zero_point_term_to_add_eV": {"r²SCAN+rVV10": -0.13}}, {"quantity": "adsorption energy", "definition": "The energy of the adsorbed complex less that of the reactants apart. It's negative where the gas binds, before it reacts. Only places near the reacting sites were searched.", "eV": {"r²SCAN+rVV10": -0.83, "HSE06-D3(BJ)": -0.81, "rev-vdW-DF2": -0.77, "RPBE": -0.1, "ωB97M-V on a cluster": -0.77}, "agreement": "The slab's 3 methods with dispersion agree on the sign, and span 0.06 eV, or 7% of r²SCAN+rVV10's value. RPBE, without dispersion, has the same sign as r²SCAN+rVV10.", "zero_point_term_to_add_eV": {"r²SCAN+rVV10": 0.13}}, {"quantity": "reaction energy", "definition": "The energy of the products apart less that of the reactants apart. It's negative where the step releases energy. The surface after was relaxed from this path's end, and may not be in its lowest form.", "eV": {"r²SCAN+rVV10": -0.38, "HSE06-D3(BJ)": -0.38, "rev-vdW-DF2": -0.52, "RPBE": -1.33, "ωB97M-V on a cluster": -0.38}, "agreement": "The slab's 3 methods with dispersion agree on the sign, and span 0.14 eV, or 37% of r²SCAN+rVV10's value. RPBE, without dispersion, has the same sign as r²SCAN+rVV10."}, {"quantity": "reaction energy to the lowest product found", "definition": "The same equation's energy, to the lowest product of a separate search over sites and conformers, which a learned potential proposed and DFT relaxed. No path to that product was calculated. This case's series take this value. Its route or site, before it relaxed: at the grafted Ga, with NH₃ passing the proton on. In it Ga159 is bonded to N174, N97, C161 and N152; N174 is bonded to H176, H177 and Ga159. It's the lower of the two in r²SCAN+rVV10, but in RPBE the product of the plain reaction energy lies lower.", "eV": {"r²SCAN+rVV10": -0.81, "HSE06-D3(BJ)": -0.79, "rev-vdW-DF2": -0.78, "RPBE": -1.01}, "agreement": "The slab's 3 methods with dispersion agree on the sign, and span 0.03 eV, or 4% of r²SCAN+rVV10's value. RPBE, without dispersion, has the same sign as r²SCAN+rVV10."}, {"quantity": "reaction energy before anything leaves", "definition": "The energy of the path's end less that of the reactants apart.", "eV": {"r²SCAN+rVV10": -0.83, "HSE06-D3(BJ)": -0.84, "rev-vdW-DF2": -0.91, "RPBE": -0.84, "ωB97M-V on a cluster": -0.74}, "agreement": "The slab's 3 methods with dispersion agree on the sign, and span 0.08 eV, or 10% of r²SCAN+rVV10's value. RPBE, without dispersion, has the same sign as r²SCAN+rVV10.", "zero_point_term_to_add_eV": {"r²SCAN+rVV10": 0.16}}, {"quantity": "desorption energy of what leaves", "definition": "The energy of the products apart less that of the path's end. It includes the surface's relaxation afterwards, and no barrier to it was searched for.", "eV": {"r²SCAN+rVV10": 0.45, "HSE06-D3(BJ)": 0.46, "rev-vdW-DF2": 0.39, "RPBE": -0.49, "ωB97M-V on a cluster": 0.36}, "agreement": "The slab's 3 methods with dispersion agree on the sign, and span 0.07 eV, or 16% of r²SCAN+rVV10's value. RPBE, without dispersion, has the opposite sign to r²SCAN+rVV10."}], "rate_constants": {"about": "log₁₀ of rates in s⁻¹ over one saddle at one site, by harmonic transition-state theory. Each takes its method's energies, and r²SCAN+rVV10's quantum vibrations of the atoms that the zero-point terms cover, with those under 50 cm⁻¹ raised to that. The spread is that of the methods with dispersion. It isn't the whole error, since tunnelling, other paths, anharmonic motion and the other atoms' entropy are left out. None is given where a barrier is too low for the theory, or from a molecule that the method binds by under 3kT. They haven't been checked against measurements, and aren't rates of growth or etching.", "tables": [{"of": "From the adsorbed complex over the saddle. The molecule can desorb instead, so this doesn't rank gases by how readily they react.", "rates": [{"celsius": 100, "log10_per_second": {"r²SCAN+rVV10": -11.1, "HSE06-D3(BJ)": -12.1, "rev-vdW-DF2": -8.9, "RPBE": null, "ωB97M-V on a cluster": -14.4}, "spread_in_decades": 5.5}, {"celsius": 200, "log10_per_second": {"r²SCAN+rVV10": -6.5, "HSE06-D3(BJ)": -7.3, "rev-vdW-DF2": -4.8, "RPBE": null, "ωB97M-V on a cluster": -9.2}, "spread_in_decades": 4.4}, {"celsius": 300, "log10_per_second": {"r²SCAN+rVV10": -3.6, "HSE06-D3(BJ)": -4.2, "rev-vdW-DF2": -2.2, "RPBE": null, "ωB97M-V on a cluster": -5.8}, "spread_in_decades": 3.6}, {"celsius": 400, "log10_per_second": {"r²SCAN+rVV10": -1.5, "HSE06-D3(BJ)": -2.1, "rev-vdW-DF2": -0.3, "RPBE": null, "ωB97M-V on a cluster": -3.4}, "spread_in_decades": 3.1}]}, {"of": "Backwards from the path's end over the saddle. The molecule can desorb instead, so this doesn't rank gases by how readily they react.", "rates": [{"celsius": 100, "log10_per_second": {"r²SCAN+rVV10": -9.1, "HSE06-D3(BJ)": -10.6, "rev-vdW-DF2": -8.9, "RPBE": null, "ωB97M-V on a cluster": -12.1}, "spread_in_decades": 3.2}, {"celsius": 200, "log10_per_second": {"r²SCAN+rVV10": -4.5, "HSE06-D3(BJ)": -5.7, "rev-vdW-DF2": -4.3, "RPBE": null, "ωB97M-V on a cluster": -6.9}, "spread_in_decades": 2.6}, {"celsius": 300, "log10_per_second": {"r²SCAN+rVV10": -1.5, "HSE06-D3(BJ)": -2.4, "rev-vdW-DF2": -1.3, "RPBE": null, "ωB97M-V on a cluster": -3.4}, "spread_in_decades": 2.1}, {"celsius": 400, "log10_per_second": {"r²SCAN+rVV10": 0.7, "HSE06-D3(BJ)": -0.2, "rev-vdW-DF2": 0.8, "RPBE": null, "ωB97M-V on a cluster": -1.0}, "spread_in_decades": 1.8}]}]}, "notes": ["HSE06-D3(BJ)'s exact exchange is on VASP's coarser grid (PRECFOCK = Fast). "], "states": {"about": "All of these are r²SCAN+rVV10's, unless a key names another method. An atom's number is its place in the cell, and a bonded neighbour is any atom within about 1.3 times the sum of the covalent radii, which at a saddle can be a mere contact. Energies count from the surface before the step, with any arriving gas far away. An imaginary wavenumber is from DFT's curvature along a direction that the optimiser's model gave, so its size is roughly a lower limit. Stiff vibrations are the harmonic ones above 1300 cm⁻¹, of the atoms around the reacting bonds alone. A slab's gap and edges are those of the whole thin slab at its k-points, surface states and underside included, so they aren't the material's own. Where a molecule has no bound empty level, its LUMO is a state of its box. The dipole is the whole cell's, and is positive where its positive end is on top. Bader's charges are from VASP's smooth valence density, in basins that critic2 found, and in tests lay up to 0.23 e from those of our DFT code (about 6% of Si's, and 10% of H's). ", "in_order": [{"state": "the surface before the step", "is": "a minimum", "lengths_Å": {"Ga159–C161": 2.02}, "stiff_vibrations_per_cm": [1478, 2978, 3009, 3318], "bonded_neighbours_Å": {"Ga159": "N97 1.98, N152 2.11, C168 1.99, C161 2.02", "C161": "H166 1.10, H165 1.10, C160 1.53, Ga159 2.02"}, "bader_charges_e": {"Ga159": 1.42, "C161": -0.28}, "gap_eV": {"r²SCAN+rVV10": 3.85, "HSE06-D3(BJ)": 4.34}, "band_edges_from_the_vacuum_eV": {"r²SCAN+rVV10": {"highest_filled": -4.59, "lowest_empty": -0.75}, "HSE06-D3(BJ)": {"highest_filled": -5.21, "lowest_empty": -0.87}}, "dipole_e_Å": 0.46}, {"state": "the first arriving gas", "is": "a molecule of NH₃", "lengths_Å": {"N174–H175": 1.01}, "stiff_vibrations_per_cm": [1663, 1665, 3449, 3570, 3574], "bonded_neighbours_Å": {"N174": "H176 1.01, H175 1.01, H177 1.01", "H175": "N174 1.01"}, "bader_charges_e": {"N174": -1.23, "H175": 0.41}, "homo_lumo_gap_eV": {"r²SCAN+rVV10": 6.21, "HSE06-D3(BJ)": 6.75}}, {"state": "the second arriving gas", "is": "a molecule of NH₃", "lengths_Å": {"N178–H179": 1.01}, "stiff_vibrations_per_cm": [1663, 1665, 3449, 3570, 3574], "bonded_neighbours_Å": {"N178": "H180 1.01, H179 1.01, H181 1.01", "H179": "N178 1.01"}, "bader_charges_e": {"N178": -1.23, "H179": 0.41}, "homo_lumo_gap_eV": {"r²SCAN+rVV10": 6.21, "HSE06-D3(BJ)": 6.75}}, {"state": "the adsorbed complex", "is": "a minimum off the path, the lowest that was found with the gas whole, which may lie at another site", "energy_eV": -0.83, "lengths_Å": {"H175–N178": 3.76, "N178–H179": 1.02, "N174–H175": 1.03, "N174–H130": 2.01, "H175–N143": 2.15}, "bonded_neighbours_Å": {"H130": "N152 1.03", "N143": "H149 1.02, H147 1.03, Si89 1.74", "N174": "H176 1.01, H177 1.02, H175 1.03", "H175": "N174 1.03", "N178": "H181 1.01, H179 1.02, H180 1.02", "H179": "N178 1.02"}, "bader_charges_e": {"H130": 0.5, "N143": -1.7, "N174": -1.29, "H175": 0.47, "N178": -1.27, "H179": 0.41, "sum over the atoms from the gas": 0.01}, "gap_eV": {"r²SCAN+rVV10": 3.69, "HSE06-D3(BJ)": 4.14}, "dipole_e_Å": 0.63}, {"state": "the path's start", "is": "a minimum", "energy_eV": -0.73, "lengths_Å": {"H175–N178": 1.92, "H179–C161": 3.07, "Ga159–N174": 2.05, "N178–H179": 1.02, "N174–H175": 1.04, "Ga159–C161": 1.98}, "other_bonds_since_the_reactants": "N97–Ga159 parted"}, {"state": "the saddle", "is": "a saddle", "energy_eV": 0.91, "lengths_Å": {"H175–N178": 1.02, "H179–C161": 1.4, "Ga159–N174": 1.89, "N178–H179": 1.35, "N174–H175": 2.24, "Ga159–C161": 2.23}, "angles_deg": {"H179–N178–H175": 101, "N174–H175–N178": 113, "N178–H179–C161": 158, "Ga159–C161–H179": 70, "H175–N174–Ga159": 99, "C161–Ga159–N174": 109}, "imaginary_wavenumber_per_cm": 1133, "bonded_neighbours_Å": {"Ga159": "N174 1.89, N152 1.96, C168 1.97, C161 2.23", "C161": "H166 1.10, H165 1.10, H179 1.40, C160 1.53, Ga159 2.23", "N174": "H177 1.01, H176 1.02, Ga159 1.89", "H175": "N178 1.02", "N178": "H181 1.01, H175 1.02, H180 1.03, H179 1.35", "H179": "N178 1.35, C161 1.40"}, "bader_charges_e": {"Ga159": 1.48, "C161": -0.34, "N174": -1.38, "H175": 0.48, "N178": -1.28, "H179": 0.39}, "gap_eV": {"r²SCAN+rVV10": 3.31, "HSE06-D3(BJ)": 3.74}, "dipole_e_Å": 0.89, "other_bonds_since_the_reactants": "N97–Ga159 parted"}, {"state": "the path's end", "is": "a minimum", "energy_eV": -0.83, "lengths_Å": {"H175–N178": 1.02, "H179–C161": 1.1, "Ga159–N174": 1.86, "N178–H179": 4.39, "N174–H175": 3.08, "Ga159–C161": 5.22}, "bonded_neighbours_Å": {"Ga159": "N174 1.86, N152 1.96, N178 2.08, C168 1.96", "C161": "H165 1.09, H166 1.09, H179 1.10, C160 1.52", "N174": "H177 1.01, H176 1.01, Ga159 1.86", "H175": "N178 1.02", "N178": "H175 1.02, H181 1.03, H180 1.04, Ga159 2.08", "H179": "C161 1.10"}, "bader_charges_e": {"Ga159": 1.54, "C161": 0.02, "N174": -1.37, "H175": 0.44, "N178": -1.34, "H179": -0.01}, "gap_eV": {"r²SCAN+rVV10": 3.5, "HSE06-D3(BJ)": 3.95}, "dipole_e_Å": 0.74, "other_bonds_since_the_reactants": "Ga159–N178 formed, and N97–Ga159 parted"}, {"state": "the surface after the step", "is": "a minimum", "lengths_Å": {"Ga159–N174": 1.83}, "stiff_vibrations_per_cm": [1544, 3376, 3520, 3627], "bonded_neighbours_Å": {"Ga159": "N174 1.83, N152 1.85, C168 1.96", "N174": "H177 1.01, H176 1.01, Ga159 1.83"}, "bader_charges_e": {"Ga159": 1.46, "N174": -1.42}, "gap_eV": {"r²SCAN+rVV10": 3.57, "HSE06-D3(BJ)": 4.05}, "band_edges_from_the_vacuum_eV": {"r²SCAN+rVV10": {"highest_filled": -4.27, "lowest_empty": -0.7}, "HSE06-D3(BJ)": {"highest_filled": -4.86, "lowest_empty": -0.81}}, "dipole_e_Å": 0.73, "other_bonds_since_the_reactants": "N97–H157 formed, and N97–Ga159 and N152–H157 parted"}, {"state": "the first leaving gas", "is": "a molecule of C₂H₆", "lengths_Å": {"H179–C161": 1.09}, "stiff_vibrations_per_cm": [1402, 1495, 1497, 3025, 3091, 3093], "bonded_neighbours_Å": {"C161": "H179 1.09, H166 1.09, H165 1.09, C160 1.52", "H179": "C161 1.09"}, "bader_charges_e": {"C161": 0.1, "H179": -0.06}, "homo_lumo_gap_eV": {"r²SCAN+rVV10": 8.33, "HSE06-D3(BJ)": 8.75}}, {"state": "the second leaving gas", "is": "a molecule of NH₃", "lengths_Å": {"H175–N178": 1.01}, "stiff_vibrations_per_cm": [1661, 1665, 3447, 3569, 3572], "bonded_neighbours_Å": {"H175": "N178 1.01", "N178": "H180 1.01, H181 1.01, H175 1.01"}, "bader_charges_e": {"H175": 0.41, "N178": -1.23}, "homo_lumo_gap_eV": {"r²SCAN+rVV10": 6.21, "HSE06-D3(BJ)": 6.75}}]}, "structures": {"about": "Positions in Å of the reacting groups and the atoms that hold them, with the vacuum along +z. The slab is periodic in its plane, so two bonded atoms may be printed a cell apart. The minima and saddles are r²SCAN+rVV10's.", "the path's start": "N152 6.63 1.25 14.34; Ga159 6.98 1.35 16.29; C160 5.14 1.90 18.52; C161 5.42 2.31 17.07; H162 6.01 2.05 19.16; H163 4.31 2.46 18.97; H164 4.87 0.84 18.58; H165 4.54 2.16 16.44; H166 5.65 3.38 17.02; C168 8.80 1.79 16.92; N174 6.71 -0.66 16.60; H175 5.68 -0.81 16.59; H176 7.17 -1.24 15.88; H177 7.06 -0.97 17.50; N178 3.77 -0.69 16.46; H179 3.49 0.18 16.01; H180 3.70 -1.42 15.74; H181 3.09 -0.88 17.19", "the saddle": "N152 6.60 1.14 14.29; Ga159 7.00 1.11 16.20; C160 4.95 2.23 18.28; C161 5.12 2.16 16.77; H162 5.91 2.17 18.80; H163 4.46 3.15 18.62; H164 4.35 1.39 18.65; H165 4.17 2.36 16.25; H166 5.74 3.01 16.42; C168 8.44 2.26 16.91; N174 6.93 -0.68 16.82; H175 4.71 -0.87 17.05; H176 6.89 -1.36 16.07; H177 7.72 -0.94 17.40; N178 4.19 -0.33 16.36; H179 4.84 0.85 16.40; H180 4.22 -0.88 15.48; H181 3.21 -0.23 16.62", "the path's end": "N152 6.55 1.10 14.25; Ga159 6.35 0.84 16.19; C160 2.51 2.57 18.02; C161 2.30 3.93 17.35; H162 3.41 2.08 17.63; H163 2.64 2.67 19.10; H164 1.66 1.91 17.85; H165 1.41 4.43 17.73; H166 3.15 4.59 17.54; C168 6.34 2.55 17.16; N174 7.08 -0.70 16.94; H175 4.05 -0.19 16.82; H176 7.18 -1.48 16.30; H177 7.94 -0.62 17.47; N178 4.44 0.07 15.92; H179 2.19 3.83 16.27; H180 4.48 -0.81 15.37; H181 3.75 0.66 15.44"}, "notes_on_the_results": {"doubts": ["By the surface after the step, N152–H157 parted too. The equation doesn't show that, and the energies include it."]}, "run_times": ["search for the lowest product with the learned potential PET-MAD and D3(BJ), 2 runs (181 atoms): 675 to 1,039 s each on 16 vCPUs (AMD EPYC).", "first guesses at the step's saddles with the learned potential PET-MAD and D3(BJ), 2 runs (181 atoms): 648 to 782 s each on 16 vCPUs (AMD EPYC).", "relaxations with a learned potential, and not DFT, 3 runs (169 to 181 atoms): 37 to 71 s each on one shared H100.", "checks of the proposed structures with the learned potential PET-MAD and D3(BJ), 3 runs (181 atoms): 62 to 787 s each on 8 vCPUs (AMD EPYC).", "search for the step's paths with the learned potential PET-MAD and D3(BJ) (181 atoms): 19,667 s on 16 vCPUs (AMD EPYC).", "searches for saddles and their ends with a learned potential, and not DFT, 3 runs (181 atoms): 39 to 984 s each on one shared H100.", "single points of a molecule or a capped cluster in HSE06-D3(BJ), ωB97M-V, r²SCAN+rVV10, in a triple-zeta basis, in PySCF, 4 runs (28 to 36 atoms): 200 to 362 s each on 16 vCPUs (Intel Xeon).", "single points of a molecule or a capped cluster in HSE06-D3(BJ), ωB97M-V, r²SCAN+rVV10, in a triple-zeta basis, in PySCF, 4 runs (4 to 24 atoms): 7 to 222 s each on 8 vCPUs (Intel Xeon)."]}